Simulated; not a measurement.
{"formula": "Ti10NiSnSb4", "space_group": "I422", "property": "optical response and colour of a metal", "method": {"name": "r²SCAN", "program": "dft", "known_error": "In our tests on 21 metals, its reflectance near 633 nm missed the measured one by 4 percentage points in the median, but by 19 to 28 in copper, TiN and AuAl₂, and in an earlier test by 38 in VN."}, "notes": ["The spectrum is that of independent particles, without local fields or spin–orbit coupling. The free electrons' damping isn't calculated, but taken as 0.1 eV. The transitions between bands are smeared by 0.1 eV, and their lifetimes, which would smooth peaks and dips, are left out.", "A reflectance is a flat surface's at normal incidence, and the colour is that of its mirror reflection in daylight. They and ε are means over polarisations. The film is free-standing and has that mean ε, and the sunlight is AM1.5G. The sphere is far smaller than the wavelength, and a value for a range is a mean over photon energy. The dip is the lowest clear local minimum from 390 to 750 nm, and its place is only rough.", "The lowest plasmon is taken as the first energy at which ε₁ rises through zero with an ε₂ under 2, or under 5 if that zero is sharp. The strongest peak of energy loss can lie far higher. Over 8 eV ε₁ often grazes zero, so the plasmon can be many eV wide, and another zero could have counted. Its energy hasn't been tested against measurement."], "values": {"unscreened_plasma_energy_of_free_electrons_eV": 1.94, "least_unscreened_plasma_energy_over_polarisations_eV": 1.36, "polarisation_of_plasmon_and_onset": "along c", "lowest_plasmon_eV": 17.63, "interband_onset_eV": null, "reflectance_percent": {"450 nm": 43, "550 nm": 43, "633 nm": 47, "650 nm": 49}, "permittivity_at_633_nm": {"ε1": 1.1, "ε2": 14}, "dip_in_reflectance": {"wavelength_nm": 520, "reflectance_percent": 42}, "interband_ε2": {"0.5 eV": 73, "0.75 eV": 50, "1 eV": 37, "1.25 eV": 31, "1.5 eV": 19, "2 eV": 14, "3 eV": 14, "5 eV": 9.2}, "colour_CIELAB": {"L*": 72, "a*": 3, "b*": 1, "C*": 3}, "sunlight_absorbed_by_an_opaque_piece_percent": 46, "daylight_through_a_10_nm_film_percent": 33, "width_of_hyperbolic_range_eV": 0.0, "absorption_of_a_small_sphere_in_water_um2_per_um3": {"400 to 700 nm": 15, "700 to 1350 nm": 6.2}, "mean_interband_ε2_from_800_to_2500_nm": 40}, "structure": {"cell": {"a": 10.458, "c": 5.212}, "sites": [["Ti", "4c", 0, 0.5, 0], ["Ti", "16k", 0.0759, 0.2199, 0.2399], ["Ni", "2a", 0, 0, 0], ["Sn", "2b", 0, 0, 0.5], ["Sb", "8j", 0.1635, 0.6635, 0.25]], "relaxed_in": "r²SCAN", "starting_structure": "a calculated one, made by putting other elements into a structure from the Materials Project or the Crystallography Open Database and relaxing it with the learned potential PET-OMat"}, "ground_state": {"method": "r²SCAN", "program": "dft", "energy_above_hull_meV_per_atom": 7, "magnetic_order": "none"}, "notes_on_the_results": {"notes": ["The free electrons' plasma energy is 1.94 eV (1.4 across c and 2.8 along c). The plasmon is given for light polarised along c, where the crystal conducts best. That polarisation's ε₁ first rises through zero at 2.20 eV, but with an ε₂ of 12 that is too damped to count as a plasmon. The lowest zero that is sharp, or has little loss, is the plasmon at 17.63 eV.", "Up to 8 eV, the mean ε₂ of the transitions between bands has a local peak of 10 at 6.2 eV. For light polarised along c, the ε₂ of the transitions between bands is already over 1 at 0.3 eV, the lowest energy that is looked at, so no onset is given. A clear window, in which it stays under 1 just above the plasmon, is looked for only where the plasmon lies under 5 eV.", "At 633 nm, by axis, ε is 2.4 + 15i across c and −1.6 + 13i along c. Depending on the polarisation, it reflects 46% across c and 49% along c, a contrast of 2 points by the unrounded values.", "The absorption of a small sphere of it in water has no strong, clear peak between 0.5 and 5 eV, but rises to 48 μm² per μm³ by 5 eV. The sphere's plasmon needs ε₁ near −3.5 and a small ε₂.", "From 0.3 eV, the lowest energy that is looked at, to 1.08 eV, ε₁ is negative for one polarisation and positive for another, and that is the widest of several such stretches. But to count as hyperbolic it has to be larger in size than ε₂ in both, and no such range is 0.05 eV wide. Within that stretch it comes nearest at 0.36 eV, where ε is 25 + 93i across c and −88 + 114i along c."]}, "run_times": {"this_property": ["r²SCAN single point with independent-particle optics (16 atoms, 320 k-points, 80-point k-mesh for the optics, 246 bands, k·p interpolation between the k-points): 3.5 min on 4 vCPUs (AMD EPYC)."]}}